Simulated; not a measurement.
{"material": "amorphous SiO₂/largely crystalline HfO₂ with an oxide layer of 75% La and 25% Sn", "family": "dipole layers between amorphous silica and largely crystalline hafnia", "design": {"dopant": "Sn", "codopant": "La", "share": 75}, "added_cations_1e14_per_cm2": {"La": 5.44, "Sn": 1.81}, "method": "Learned potentials made this structure. NEP89 quenched the two films, and PET-MAD relaxed them, and then, with every mass set to 25 u, melted the middle of the stack at 5000 K, held it at 3200 K for 4.5 ps, cooled it to 1400 K in 9 ps and then to 100 K, and relaxed it. r²SCAN at 500 eV (PAW, Γ point, dipole correction) then relaxed it for up to 12 steps, towards 0.12 eV/Å. Atoms tagged 0 stayed where the potentials put them, and those tagged 2 moved as one body. The undoped stacks' and crystalline oxides' values were calculated beforehand in the DFT code, with the same PAW files. A threshold shift is the vacuum step of a blank, which is the same stack with a layer of HfO₂, less this stack's.", "check_against_measurements": "This method missed its check: for six elements, differences between mean shifts were 0.32 V off, where 0.25 was allowed and predicting no change gives 0.44. That supports a large change's direction, and not its size. The other quantities are unchecked. No measured shift was compared for Sn.", "limits": "There is no silicon channel, gate metal or fixed charge, and the layer was put at the interface by hand. The potentials have no explicit long-range electrostatics. PET-MAD's energies favour large dipoles more than r²SCAN's do, so it probably exaggerates differences between layers. The slab's free faces can set its gap. The melt's height is fixed by an assumed volume for each oxide, which the added thickness mostly repeats.", "note": "This is one small glass. Its step scatters from glass to glass by 0.6 to 1.2 V, depending on the layer, so only the mean of many is a prediction. A state's shares are as the DFT code divides it among the atoms, and another division would give other shares.", "zero_of_the_shifts": "The blank only adds HfO₂ to HfO₂, which should shift nothing, yet its vacuum step lies 0.26 ± 0.05 V from that of the stack with no layer, for an unknown cause. So the zero of these shifts is unsure by about that much, and those from the blank were mostly more negative than the measured ones.", "threshold_shift_of_all_cells_V": {"mean": -0.511, "standard_error": 0.065, "cells": 123, "mean_from_the_stack_with_no_layer": -0.237}, "left_out_of_the_mean_because": "the gap was under 0.2 eV", "r2SCAN": {"vacuum_step_hafnia_less_silica_eV": -1.024, "slab_gap_eV": 0.023, "highest_filled_state_shares": {"Si": 0.01, "O": 0.74, "Hf": 0.02, "La": 0.01, "Sn": 0.22}, "lowest_empty_state_shares": {"Si": 0.01, "O": 0.86, "Hf": 0.02, "La": 0.01, "Sn": 0.11}, "threshold_shift_V": -1.281, "largest_force_left_eV_per_angstrom": 0.113, "dopants": {"La": {"effective_coordination_number": 5.38, "oxygen_bond_angstrom": 2.444, "share_of_its_oxygens_on_Si": 0.4, "share_of_its_oxygens_on_Hf": 0.64}, "Sn": {"effective_coordination_number": 3.7, "oxygen_bond_angstrom": 2.039, "share_of_its_oxygens_on_Si": 0.83, "share_of_its_oxygens_on_Hf": 0.0}}, "Si_O_Si_bridges": 39, "oxygens_on_one_Si": 18, "O_O_bonds": 0}, "structure_from_the_learned_potentials": {"cell_angstrom": [10.5, 10.5, 30.0], "elements": "Si O Si Si Si O O Si O O Si O O O O O Si O Si O O O O Si O Si Si O O O O Si O O O Si Si Si O O O Si Si Si Si O Si O O O O O O Si O O Si O O O O O O O O O Si O O Si O O Hf Hf O O O O Hf O Hf O O O O O O O Hf O O O O Hf Hf O O O Hf Hf O O Hf Hf O O O Hf O O O O O O O Hf Hf O Hf O O O O O O O O Hf O Hf O Hf Hf O O Hf O Hf O Hf O Hf Hf O O La O O O O O O La O La O La Sn O Sn O La O O La", "tags": "000101000001100001110101011000110100001110110110101011000011010011101011212221211122111211212222122122212211221122212211112211121211211221221111111111111111111111111", "positions_angstrom": [[4.517, 4.554, 6.396], [3.075, 4.313, 7.089], [4.161, 9.939, 6.413], [9.151, 9.328, 10.373], [8.043, 7.101, 6.479], [3.986, 0.772, 10.487], [4.951, 3.144, 5.739], [3.866, 0.668, 8.894], [1.1, 3.578, 8.756], [8.564, 9.489, 8.844], [5.426, 1.963, 6.756], [9.504, 3.625, 10.639], [1.993, 5.015, 12.902], [9.339, 2.092, 8.484], [1.422, 2.11, 6.649], [8.844, 5.83, 5.882], [1.598, 0.598, 7.229], [1.799, 5.097, 18.772], [2.983, 1.06, 11.797], [0.033, 8.489, 10.41], [9.036, 8.365, 6.541], [3.788, 3.585, 14.016], [6.899, 2.22, 7.322], [7.262, 4.172, 15.904], [2.257, 0.732, 8.708], [5.929, 5.963, 11.43], [8.976, 4.791, 11.784], [7.51, 6.721, 7.976], [4.508, 1.939, 8.11], [8.569, 0.456, 6.587], [9.074, 0.324, 10.991], [0.396, 7.4, 11.594], [5.689, 4.797, 7.503], [3.728, 2.97, 16.556], [2.621, 10.382, 6.194], [6.006, 6.187, 8.275], [9.541, 4.578, 6.598], [8.461, 1.982, 7.103], [7.012, 9.322, 13.671], [5.793, 6.086, 9.827], [9.374, 4.042, 13.129], [9.264, 9.726, 7.377], [4.308, 4.032, 15.472], [5.357, 9.826, 16.481], [1.624, 3.633, 7.203], [2.739, 2.699, 11.823], [2.428, 3.473, 13.21], [5.227, 0.574, 5.941], [6.04, 7.377, 12.184], [0.638, 4.596, 6.338], [1.105, 6.806, 15.452], [5.017, 7.252, 7.554], [9.877, 6.109, 11.454], [6.869, 8.754, 12.161], [9.304, 4.631, 8.231], [4.519, 5.859, 5.405], [5.155, 7.275, 5.928], [0.322, 10.137, 7.422], [8.175, 5.492, 15.589], [6.122, 10.031, 11.448], [6.736, 7.377, 5.544], [3.694, 7.984, 20.941], [4.384, 8.617, 5.506], [4.37, 9.854, 8.052], [4.388, 5.53, 11.836], [1.968, 6.973, 11.328], [2.98, 6.215, 12.372], [8.979, 3.137, 6.081], [8.149, 8.395, 11.242], [10.008, 3.449, 9.116], [3.903, 0.654, 13.082], [7.329, 5.105, 11.659], [3.744, 2.864, 23.075], [1.941, 6.404, 20.366], [8.988, 1.453, 22.59], [3.746, 1.492, 24.549], [1.997, 3.982, 22.773], [2.043, 9.22, 15.736], [0.246, 2.867, 23.07], [8.921, 2.275, 18.862], [5.612, 1.248, 20.499], [4.208, 10.302, 17.528], [5.493, 1.453, 22.589], [3.742, 6.751, 24.52], [5.743, 2.327, 18.865], [3.814, 5.519, 15.982], [10.191, 0.207, 14.702], [2.0, 9.238, 22.761], [5.407, 6.703, 20.46], [5.649, 0.56, 15.432], [7.245, 4.312, 24.594], [1.961, 2.421, 18.855], [3.741, 4.309, 24.595], [0.248, 8.122, 23.041], [5.493, 5.46, 24.159], [8.993, 3.979, 22.778], [9.043, 8.402, 15.882], [3.751, 9.548, 24.579], [8.998, 0.197, 24.167], [9.136, 6.607, 20.393], [5.493, 3.98, 22.783], [0.247, 4.312, 24.588], [7.248, 8.118, 23.045], [2.06, 1.25, 20.439], [0.244, 6.752, 24.513], [5.49, 6.707, 22.567], [3.727, 2.541, 20.932], [3.093, 7.384, 15.473], [5.502, 9.236, 22.764], [1.997, 6.711, 22.563], [4.864, 8.394, 15.87], [3.71, 5.491, 20.515], [7.242, 1.494, 24.551], [0.249, 9.549, 24.579], [0.247, 1.493, 24.54], [8.929, 1.183, 20.526], [3.749, 8.119, 23.043], [7.242, 6.752, 24.522], [7.339, 3.654, 19.056], [0.249, 7.881, 20.888], [0.29, 2.568, 20.884], [0.073, 0.016, 20.463], [8.989, 6.708, 22.564], [7.252, 9.549, 24.584], [6.192, 5.004, 19.92], [3.98, 0.064, 20.429], [2.036, 10.356, 18.886], [1.996, 5.46, 24.152], [9.232, 7.799, 18.755], [7.242, 2.866, 23.076], [0.177, 8.086, 13.034], [0.221, 8.687, 14.936], [8.994, 5.46, 24.154], [5.17, 7.705, 18.737], [0.297, 3.43, 17.077], [5.5, 0.198, 24.168], [2.001, 1.455, 22.588], [0.269, 3.813, 19.06], [8.997, 9.237, 22.762], [2.0, 0.198, 24.165], [6.649, 4.542, 17.389], [0.315, 9.116, 19.018], [3.669, 9.051, 19.117], [7.292, 7.486, 20.915], [1.993, 7.846, 18.841], [7.477, 7.332, 17.055], [1.508, 0.47, 11.882], [7.31, 2.668, 20.998], [6.812, 9.606, 17.177], [5.89, 4.043, 15.067], [0.25, 5.329, 20.718], [7.218, 1.694, 12.744], [1.974, 1.074, 16.751], [8.179, 2.848, 15.836], [10.143, 1.521, 12.824], [8.922, 4.997, 19.081], [8.492, 0.57, 16.392], [7.118, 1.309, 10.707], [10.332, 10.366, 17.54], [5.822, 0.486, 13.47], [1.257, 2.815, 14.11], [10.436, 4.685, 15.258], [3.332, 7.242, 13.559], [7.264, 0.126, 20.343], [3.892, 3.952, 18.746]]}, "structure_after_r2SCAN": {"cell_angstrom": [10.5, 10.5, 30.0], "elements": "Si O Si Si Si O O Si O O Si O O O O O Si O Si O O O O Si O Si Si O O O O Si O O O Si Si Si O O O Si Si Si Si O Si O O O O O O Si O O Si O O O O O O O O O Si O O Si O O Hf Hf O O O O Hf O Hf O O O O O O O Hf O O O O Hf Hf O O O Hf Hf O O Hf Hf O O O Hf O O O O O O O Hf Hf O Hf O O O O O O O O Hf O Hf O Hf Hf O O Hf O Hf O Hf O Hf Hf O O La O O O O O O La O La O La Sn O Sn O La O O La", "tags": "000101000001100001110101011000110100001110110110101011000011010011101011212221211122111211212222122122212211221122212211112211121211211221221111111111111111111111111", "positions_angstrom": [[4.517, 4.554, 6.396], [3.075, 4.313, 7.089], [4.161, 9.939, 6.413], [9.296, 9.218, 10.324], [8.043, 7.101, 6.479], [4.085, 0.709, 10.476], [4.951, 3.144, 5.739], [3.866, 0.668, 8.894], [1.1, 3.578, 8.756], [8.564, 9.489, 8.844], [5.426, 1.963, 6.756], [9.542, 3.547, 10.653], [2.345, 4.905, 13.118], [9.339, 2.092, 8.484], [1.422, 2.11, 6.649], [8.844, 5.83, 5.882], [1.598, 0.598, 7.229], [2.483, 5.028, 18.918], [3.19, 0.947, 11.849], [0.192, 8.391, 10.389], [9.036, 8.365, 6.541], [4.218, 3.336, 14.098], [6.899, 2.22, 7.322], [7.75, 4.133, 16.017], [2.257, 0.732, 8.708], [6.081, 5.869, 11.427], [9.118, 4.72, 11.81], [7.51, 6.721, 7.976], [4.508, 1.939, 8.11], [8.569, 0.456, 6.587], [9.263, 0.213, 10.993], [0.556, 7.288, 11.583], [5.689, 4.797, 7.503], [4.281, 2.941, 16.678], [2.621, 10.382, 6.194], [6.006, 6.187, 8.275], [9.541, 4.578, 6.598], [8.461, 1.982, 7.103], [7.242, 9.255, 13.586], [5.883, 6.038, 9.838], [9.614, 3.995, 13.144], [9.264, 9.726, 7.377], [4.773, 3.944, 15.502], [5.838, 9.691, 16.422], [1.624, 3.633, 7.203], [2.966, 2.588, 11.944], [2.8, 3.345, 13.362], [5.227, 0.574, 5.941], [6.189, 7.293, 12.167], [0.638, 4.596, 6.338], [1.534, 6.816, 15.439], [5.017, 7.252, 7.554], [10.017, 6.022, 11.426], [7.042, 8.644, 12.1], [9.304, 4.631, 8.231], [4.519, 5.859, 5.405], [5.155, 7.275, 5.928], [0.322, 10.137, 7.422], [8.623, 5.472, 15.667], [6.314, 9.942, 11.378], [6.736, 7.377, 5.544], [4.375, 7.88, 21.066], [4.384, 8.617, 5.506], [4.37, 9.854, 8.052], [4.571, 5.382, 11.861], [2.103, 6.761, 11.353], [3.192, 6.115, 12.391], [8.979, 3.137, 6.081], [8.31, 8.27, 11.184], [10.008, 3.449, 9.116], [4.152, 0.495, 13.084], [7.476, 5.019, 11.682], [4.442, 2.792, 23.227], [2.611, 6.386, 20.522], [9.685, 1.381, 22.742], [4.444, 1.42, 24.702], [2.695, 3.91, 22.925], [2.514, 9.209, 15.637], [0.943, 2.796, 23.223], [9.655, 2.28, 18.99], [6.343, 1.157, 20.653], [4.76, 10.128, 17.565], [6.191, 1.382, 22.741], [4.44, 6.68, 24.672], [6.457, 2.202, 18.981], [4.221, 5.45, 15.809], [10.465, 0.159, 14.698], [2.697, 9.167, 22.913], [6.103, 6.615, 20.62], [5.909, 0.484, 15.414], [7.943, 4.241, 24.746], [2.516, 2.36, 18.954], [4.439, 4.238, 24.748], [0.946, 8.05, 23.194], [6.191, 5.388, 24.311], [9.691, 3.907, 22.931], [9.62, 8.407, 16.043], [4.448, 9.476, 24.732], [9.695, 0.126, 24.319], [9.809, 6.601, 20.566], [6.19, 3.908, 22.935], [0.945, 4.24, 24.74], [7.945, 8.047, 23.198], [2.722, 1.222, 20.574], [0.942, 6.68, 24.665], [6.188, 6.635, 22.719], [4.4, 2.45, 21.018], [3.532, 7.331, 15.39], [6.2, 9.165, 22.916], [2.695, 6.64, 22.715], [5.295, 8.287, 15.819], [4.34, 5.43, 20.652], [7.94, 1.422, 24.703], [0.947, 9.478, 24.732], [0.944, 1.421, 24.692], [9.631, 1.169, 20.683], [4.447, 8.048, 23.195], [7.94, 6.68, 24.674], [7.995, 3.595, 19.193], [0.96, 7.839, 21.018], [0.975, 2.519, 21.051], [0.734, -0.025, 20.562], [9.687, 6.636, 22.716], [7.949, 9.477, 24.737], [6.774, 4.888, 20.049], [4.747, -0.046, 20.529], [2.74, 10.289, 19.074], [2.694, 5.388, 24.304], [9.899, 7.784, 18.906], [7.94, 2.794, 23.228], [0.381, 7.955, 13.04], [0.657, 8.691, 14.896], [9.692, 5.388, 24.306], [5.908, 7.635, 18.879], [0.755, 3.818, 17.256], [6.198, 0.126, 24.32], [2.698, 1.384, 22.74], [0.887, 3.821, 19.3], [9.695, 9.165, 22.914], [2.698, 0.126, 24.317], [7.216, 4.474, 17.53], [1.005, 9.069, 19.153], [4.37, 8.956, 19.248], [7.966, 7.408, 21.044], [2.672, 7.788, 18.957], [8.103, 7.264, 17.288], [1.722, 0.348, 11.973], [8.005, 2.616, 21.12], [7.318, 9.512, 17.056], [6.376, 3.965, 15.176], [0.933, 5.282, 20.854], [7.364, 1.664, 12.664], [2.724, 0.895, 16.887], [8.717, 2.825, 15.957], [10.448, 1.506, 12.87], [9.502, 4.991, 19.324], [9.112, 0.5, 16.611], [7.37, 1.125, 10.698], [11.062, 10.321, 17.621], [6.062, 0.402, 13.467], [1.602, 2.732, 14.263], [10.865, 4.773, 15.167], [3.601, 7.237, 13.463], [8.004, 0.078, 20.398], [4.588, 3.823, 18.907]]}, "run_times": ["melt and quench of 2 cells with the learned potential PET-MAD, 64 runs (165 atoms): 2,073 to 5,273 s each on 4 vCPUs (AMD EPYC, Intel Xeon).", "r²SCAN relaxation, 128 runs (165 atoms): 131 to 2,076 s each on 16 vCPUs (AMD EPYC, Intel Xeon).", "HSE06 single point, 4 runs (165 atoms): 405 to 463 s each on 16 vCPUs (AMD EPYC)."]}